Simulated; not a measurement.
{"material": "CoGa on β-Ga₂O₃(010)", "family": "contacts to zinc oxide and gallium oxide", "design": {"semiconductor": "beta-Ga2O3", "face": "(010)", "contact": "CoGa"}, "name": "CoGa on β-Ga₂O₃(010)", "semiconductor": "beta-Ga2O3", "semiconductor_face": "(010)", "contact": "CoGa", "contact_structure": "CsCl type", "contact_space_group": "Pm-3m", "spin": "collinear, started from parallel moments", "terminating_element": null, "segregated_element": null, "method": "Periodic cells of alternating semiconductor and contact, each with two interfaces and its own orientation of the contact, which takes the strain. The learned potential PET-MAD chose each cell's endings and arrangement. The DFT code then relaxed all but the semiconductor's middle in r²SCAN (PAW, 480 eV). A barrier joins r²SCAN's Fermi level to the bulk's HSE06 band edges through the electrostatic potential in that middle. It and the interface energy are means of the cell's two interfaces. The interface energy is against the bulk semiconductor and the strained contact, whose strain energy is r²SCAN's, at the chemical potentials given, which are in the middle of any range that is left free, and against the pure element for any added atoms. What any stress in that crystal adds to their difference is taken out. The comparison with measurements doesn't test that strain energy. The interface energy with no reservoir has each cell at the potentials that favour it least, of those that the two crystals allow. A relaxation has settled once its forces are under 0.12 eV/Å and the next step promises under 0.03 eV, or once they are under 0.35 eV/Å and two steps have gained under 0.03 eV.", "check_against_measurements": {"summary": "This method failed its comparison with measurements on such contacts. Against published electron barriers of 28 contacts on ZnO and β-Ga₂O₃, it was 0.57 eV off (root mean square), and 0.28 eV too low on average. The difference between two contacts was 0.75 eV off, which is worse than the 0.25 eV of predicting none, as it makes barriers vary with the metal far more than measured ones do. Compounds and interface energies are unchecked. That comparison came before the search was made to favour stoichiometric faces, and a rerun of most of its cases was still worse than predicting none. The calculated gaps of ZnO and β-Ga₂O₃ are only 2.50 and 4.19 eV, against a measured 3.35 (as quoted in Allen's thesis, University of Canterbury, 2008) and 4.88 (as quoted by Mock et al., Physical Review B 96, 245205, 2017), so hole barriers are probably too low. So these values are this method's, and aren't known to be a real contact's.", "properties": {}}, "notes": ["with one cell, the barrier is that of the arrangement found, and another search could give a different one", "every interface is clean and at 0 K; the search lets the outer 3 to 4 Å of each crystal mix, which for a reactive metal can take up most or all of the contact, as that may be only 11 Å thick", "the search is short and can miss the lowest arrangement, and the barriers have no image lowering or band bending", "the k-mesh is shifted to leave out the zone's centre, so states at a band's very edge aren't sampled; a negative barrier means that the Fermi level lies in the band, and its size is rough", "in choosing the cells, any more or less O than a stoichiometric face has was priced at whichever end of the semiconductor's range of chemical potentials favours it least"], "caution": "Some of these results are doubtful; see the notes after them.", "electron_barrier_eV": 0.43, "hole_barrier_eV": 3.76, "hse06_band_gap_eV": 4.19, "interface_energy_J_per_m2": 1.45, "interface_energy_with_no_reservoir_J_per_m2": 1.62, "values_are": "means over the cells", "cells_without_a_result": 1, "barrier_standard_error_eV": 0.27, "barrier_standard_error_is": "from the 0.27 eV by which such a contact's cells usually scatter", "chemical_potentials_against_the_elements_eV": {"Ga": -0.18, "O": -3.36, "Co": -0.18}, "cells": [{"contact_face": "(100)", "contact_strains_percent": [4.3, 1.8], "area_angstrom2": 69.1, "formula": "Co40Ga116O102", "electron_barrier_eV": 0.43, "hole_barrier_eV": 3.76, "interface_energy_J_per_m2": 1.45, "k_mesh": [6, 2, 1], "largest_force_eV_per_angstrom": 0.067, "relaxation_settled": true, "thickest_mixed_layer_angstrom": 0.0, "contact_atoms": 88, "contact_atoms_over_3.6_angstrom_from_the_semiconductors": 68, "structure_from_the_learned_potential": {"lattice_angstrom": [[5.808, 0.0, 0.0], [2.884, 11.902, 0.0], [-2.959, -2.971, 42.236]], "species": ["Ga", "Ga", "Ga", "Ga", "Ga", "Ga", "Ga", "Ga", "Co", "Co", "Co", "Co", "Co", "Co", "Co", "Co", "Ga", "Ga", "Ga", "Ga", "Ga", "Ga", "Ga", "Ga", "Ga", "O", "Ga", "O", "O", "O", "O", "O", "Ga", "Ga", "O", "O", "Ga", "Ga", "Ga", "Ga", "O", "O", "O", "O", "O", "O", "Ga", "Ga", "O", "O", "O", "O", "Ga", "Ga", "O", "O", "O", "O", "Ga", "Ga", "O", "Ga", "Ga", "O", "Ga", "Ga", "Ga", "Ga", "O", "O", "O", "O", "O", "O", "Ga", "Ga", "Ga", "Ga", "O", "O", "O", "O", "O", "O", "Ga", "Ga", "Ga", "Ga", "O", "O", "O", "O", "O", "O", "Ga", "Ga", "Ga", "Ga", "O", "O", "O", "O", "O", "O", "Ga", "Ga", "Ga", "Ga", "O", "O", "O", "O", "O", "O", "Ga", "Ga", "Ga", "Ga", "O", "O", "O", "O", "O", "O", "Ga", "Ga", "Ga", "Ga", "O", "O", "O", "O", "O", "O", "Ga", "Ga", "Ga", "Ga", "O", "O", "O", "O", "O", "O", "Ga", "Ga", "Ga", "Ga", "O", "O", "O", "O", "O", "O", "Ga", "O", "Ga", "O", "Ga", "Ga", "O", "O", "O", "O", "Ga", "Ga", "O", "O", "O", "O", "Ga", "Ga", "O", "O", "O", "O", "O", "O", "Ga", "Ga", "Ga", "Ga", "O", "O", "Ga", "Ga", "O", "O", "O", "O", "O", "Ga", "Ga", "O", "Ga", "Ga", "Ga", "Ga", "Ga", "Ga", "Ga", "Ga", "Co", "Co", "Co", "Co", "Co", "Co", "Co", "Co", "Ga", "Ga", "Ga", "Ga", "Ga", "Ga", "Ga", "Ga", "Co", "Co", "Co", "Co", "Co", "Co", "Co", "Co", "Ga", "Ga", "Ga", "Ga", "Ga", "Ga", "Ga", "Ga", "Co", "Co", "Co", "Co", "Co", "Co", "Co", "Co", "Ga", "Ga", "Ga", "Ga", "Ga", "Ga", "Ga", "Ga", "Co", "Co", "Co", "Co", "Co", "Co", "Co", "Co"], "cartesian_positions_angstrom": [[5.822, -0.003, -17.062], [5.803, 8.885, -17.015], [2.918, -0.003, -17.047], [2.917, 3.015, -17.015], [2.905, 8.874, -16.984], [5.815, 3.026, -16.984], [2.917, 5.953, -16.903], [5.801, 5.954, -16.902], [7.268, 10.404, -15.713], [1.45, 1.493, -15.714], [4.336, 10.36, -15.685], [4.384, 1.538, -15.683], [1.454, 4.455, -15.44], [7.257, 7.446, -15.439], [4.356, 7.477, -15.387], [4.356, 4.424, -15.393], [5.825, -0.0, -14.343], [2.921, -0.004, -14.305], [5.852, 9.079, -14.298], [2.859, 2.825, -14.303], [5.813, 5.882, -14.139], [2.896, 6.019, -14.14], [2.817, 9.045, -14.109], [5.89, 2.857, -14.112], [4.328, 10.929, -12.353], [5.788, 9.599, -12.331], [4.358, 0.975, -12.354], [2.904, 2.312, -12.337], [2.888, 9.687, -12.218], [5.806, 2.208, -12.224], [2.888, 5.9, -12.201], [5.809, 6.006, -12.201], [3.028, 4.095, -11.826], [5.659, 7.81, -11.83], [4.33, 0.008, -10.759], [4.366, 11.896, -10.76], [1.237, 1.912, -10.722], [7.449, 9.988, -10.723], [5.829, 4.948, -10.661], [2.86, 6.954, -10.66], [7.142, 8.004, -10.642], [1.546, 3.895, -10.642], [4.263, 4.04, -10.479], [4.428, 7.86, -10.479], [2.751, 2.064, -9.229], [5.939, 9.837, -9.229], [4.317, 1.047, -9.198], [4.372, 10.854, -9.199], [5.93, 1.932, -9.177], [2.758, 9.97, -9.177], [5.875, 5.94, -9.113], [2.819, 5.96, -9.113], [2.995, 4.03, -8.975], [5.697, 7.87, -8.976], [4.3, 0.056, -7.65], [4.394, 11.845, -7.651], [7.124, 8.042, -7.62], [1.567, 3.858, -7.619], [5.812, 4.877, -7.59], [2.879, 7.024, -7.59], [4.216, 3.974, -7.544], [1.333, 1.858, -7.613], [7.357, 10.043, -7.612], [4.475, 7.926, -7.545], [4.348, 10.836, -6.086], [4.342, 1.066, -6.085], [2.98, 4.051, -6.023], [5.711, 7.85, -6.024], [2.735, 9.96, -6.103], [5.956, 1.942, -6.104], [5.932, 9.846, -6.118], [2.758, 2.055, -6.117], [2.836, 5.987, -6.087], [5.86, 5.915, -6.087], [5.802, 4.873, -4.557], [2.89, 7.029, -4.557], [7.328, 10.013, -4.557], [1.364, 1.888, -4.557], [4.192, 3.996, -4.557], [4.5, 7.906, -4.557], [1.58, 3.888, -4.557], [7.111, 8.013, -4.557], [4.309, 0.045, -4.557], [4.382, 11.857, -4.557], [4.339, 10.824, -3.038], [4.352, 1.078, -3.038], [2.982, 4.062, -3.038], [5.709, 7.839, -3.038], [2.729, 9.947, -3.038], [5.962, 1.955, -3.038], [5.926, 9.839, -3.038], [2.766, 2.062, -3.038], [2.847, 5.996, -3.038], [5.844, 5.906, -3.038], [5.802, 4.873, -1.519], [2.89, 7.029, -1.519], [7.328, 10.013, -1.519], [1.364, 1.888, -1.519], [4.192, 3.996, -1.519], [4.5, 7.906, -1.519], [1.58, 3.888, -1.519], [7.111, 8.013, -1.519], [4.309, 0.045, -1.519], [4.382, 11.857, -1.519], [4.339, 10.824, 0.0], [4.352, 1.078, 0.0], [2.982, 4.062, 0.0], [5.709, 7.839, 0.0], [2.729, 9.947, 0.0], [5.962, 1.955, 0.0], [5.926, 9.839, 0.0], [2.766, 2.062, 0.0], [2.847, 5.996, 0.0], [5.844, 5.906, 0.0], [5.802, 4.873, 1.519], [2.89, 7.029, 1.519], [7.328, 10.013, 1.519], [1.364, 1.888, 1.519], [4.192, 3.996, 1.519], [4.5, 7.906, 1.519], [1.58, 3.888, 1.519], [7.111, 8.013, 1.519], [4.309, 0.045, 1.519], [4.382, 11.857, 1.519], [4.339, 10.824, 3.038], [4.352, 1.078, 3.038], [2.982, 4.062, 3.038], [5.709, 7.839, 3.038], [2.729, 9.947, 3.038], [5.962, 1.955, 3.038], [5.926, 9.839, 3.038], [2.766, 2.062, 3.038], [2.847, 5.996, 3.038], [5.844, 5.906, 3.038], [5.802, 4.873, 4.557], [2.89, 7.029, 4.557], [7.328, 10.013, 4.557], [1.364, 1.888, 4.557], [4.192, 3.996, 4.557], [4.5, 7.906, 4.557], [1.58, 3.888, 4.557], [7.111, 8.013, 4.557], [4.309, 0.045, 4.557], [4.382, 11.857, 4.557], [4.348, 10.837, 6.085], [4.343, 1.066, 6.085], [2.98, 4.05, 6.025], [5.711, 7.85, 6.023], [2.734, 9.96, 6.103], [5.957, 1.943, 6.104], [5.932, 9.846, 6.118], [2.759, 2.056, 6.118], [2.835, 5.987, 6.086], [5.859, 5.914, 6.087], [7.356, 10.045, 7.612], [4.473, 7.926, 7.541], [1.333, 1.86, 7.616], [4.214, 3.977, 7.548], [5.81, 4.878, 7.592], [2.877, 7.024, 7.589], [1.566, 3.86, 7.62], [7.122, 8.043, 7.619], [4.396, 11.847, 7.65], [4.302, 0.059, 7.651], [5.693, 7.871, 8.973], [2.991, 4.033, 8.982], [5.871, 5.941, 9.115], [2.816, 5.963, 9.112], [2.76, 9.971, 9.173], [5.935, 1.932, 9.182], [4.32, 1.052, 9.198], [4.372, 10.857, 9.197], [5.938, 9.838, 9.226], [2.752, 2.066, 9.23], [4.423, 7.863, 10.473], [4.254, 4.046, 10.487], [7.14, 8.01, 10.642], [1.549, 3.9, 10.645], [5.827, 4.944, 10.661], [2.856, 6.955, 10.658], [7.452, 9.991, 10.716], [1.25, 1.914, 10.731], [7.202, 11.907, 10.756], [4.356, 11.891, 10.761], [5.654, 7.81, 11.823], [3.028, 4.092, 11.844], [5.795, 6.008, 12.198], [5.79, 2.225, 12.214], [2.874, 5.903, 12.198], [2.876, 9.699, 12.222], [2.882, 2.283, 12.308], [4.361, 0.973, 12.347], [4.325, 10.928, 12.354], [5.773, 9.591, 12.34], [5.85, 2.862, 14.097], [2.773, 9.051, 14.105], [5.769, 5.886, 14.132], [2.85, 6.034, 14.129], [2.805, 2.82, 14.284], [5.736, 11.901, 14.306], [5.804, 9.074, 14.299], [8.633, 11.903, 14.335], [4.305, 4.423, 15.37], [4.308, 7.477, 15.398], [1.406, 4.458, 15.437], [7.21, 7.449, 15.441], [4.32, 1.541, 15.676], [4.27, 10.365, 15.674], [1.392, 1.499, 15.707], [7.206, 10.407, 15.715], [2.863, 5.949, 16.894], [5.746, 5.95, 16.894], [5.756, 3.03, 16.972], [2.846, 8.877, 16.98], [2.858, 3.02, 17.003], [2.857, 0.005, 17.042], [5.744, 8.889, 17.011], [5.762, 0.006, 17.054], [4.291, 10.401, 18.414], [7.196, 10.404, 18.416], [4.309, 1.519, 18.416], [4.306, 4.493, 18.327], [4.298, 7.405, 18.325], [1.404, 1.514, 18.416], [1.399, 4.492, 18.324], [7.204, 7.406, 18.323], [2.842, 8.907, 19.731], [5.748, 8.908, 19.736], [5.743, 11.915, 19.763], [2.852, 3.002, 19.745], [2.848, 5.945, 19.715], [8.646, 11.915, 19.764], [5.76, 3.002, 19.739], [5.754, 5.946, 19.716], [4.292, 10.419, 21.115], [7.196, 10.418, 21.115], [4.307, 1.517, 21.139], [4.304, 4.466, 21.114], [4.297, 7.419, 21.09], [1.404, 1.515, 21.138], [1.398, 4.467, 21.113], [7.202, 7.418, 21.088], [2.843, 8.923, 22.466], [5.747, 8.923, 22.464], [5.744, 11.929, 22.498], [2.855, 2.989, 22.512], [2.85, 5.933, 22.482], [8.645, 11.929, 22.493], [5.756, 2.988, 22.511], [5.751, 5.933, 22.488], [4.293, 10.436, 23.815], [7.196, 10.433, 23.815], [4.307, 1.527, 23.905], [4.303, 4.441, 23.901], [4.298, 7.421, 23.811], [1.404, 1.528, 23.903], [1.397, 4.44, 23.899], [7.201, 7.418, 23.808]]}, "structure_relaxed_in_r2scan": {"lattice_angstrom": [[5.808, 0.0, 0.0], [2.884, 11.902, 0.0], [-2.978, -2.959, 42.162]], "species": ["Ga", "Ga", "Ga", "Ga", "Ga", "Ga", "Ga", "Ga", "Co", "Co", "Co", "Co", "Co", "Co", "Co", "Co", "Ga", "Ga", "Ga", "Ga", "Ga", "Ga", "Ga", "Ga", "Ga", "O", "Ga", "O", "O", "O", "O", "O", "Ga", "Ga", "O", "O", "Ga", "Ga", "Ga", "Ga", "O", "O", "O", "O", "O", "O", "Ga", "Ga", "O", "O", "O", "O", "Ga", "Ga", "O", "O", "O", "O", "Ga", "Ga", "O", "Ga", "Ga", "O", "Ga", "Ga", "Ga", "Ga", "O", "O", "O", "O", "O", "O", "Ga", "Ga", "Ga", "Ga", "O", "O", "O", "O", "O", "O", "Ga", "Ga", "Ga", "Ga", "O", "O", "O", "O", "O", "O", "Ga", "Ga", "Ga", "Ga", "O", "O", "O", "O", "O", "O", "Ga", "Ga", "Ga", "Ga", "O", "O", "O", "O", "O", "O", "Ga", "Ga", "Ga", "Ga", "O", "O", "O", "O", "O", "O", "Ga", "Ga", "Ga", "Ga", "O", "O", "O", "O", "O", "O", "Ga", "Ga", "Ga", "Ga", "O", "O", "O", "O", "O", "O", "Ga", "Ga", "Ga", "Ga", "O", "O", "O", "O", "O", "O", "Ga", "O", "Ga", "O", "Ga", "Ga", "O", "O", "O", "O", "Ga", "Ga", "O", "O", "O", "O", "Ga", "Ga", "O", "O", "O", "O", "O", "O", "Ga", "Ga", "Ga", "Ga", "O", "O", "Ga", "Ga", "O", "O", "O", "O", "O", "Ga", "Ga", "O", "Ga", "Ga", "Ga", "Ga", "Ga", "Ga", "Ga", "Ga", "Co", "Co", "Co", "Co", "Co", "Co", "Co", "Co", "Ga", "Ga", "Ga", "Ga", "Ga", "Ga", "Ga", "Ga", "Co", "Co", "Co", "Co", "Co", "Co", "Co", "Co", "Ga", "Ga", "Ga", "Ga", "Ga", "Ga", "Ga", "Ga", "Co", "Co", "Co", "Co", "Co", "Co", "Co", "Co", "Ga", "Ga", "Ga", "Ga", "Ga", "Ga", "Ga", "Ga", "Co", "Co", "Co", "Co", "Co", "Co", "Co", "Co"], "cartesian_positions_angstrom": [[5.838, -0.014, -17.003], [5.831, 8.874, -16.936], [2.933, -0.012, -16.986], [2.934, 2.999, -16.94], [2.918, 8.864, -16.908], [5.817, 3.011, -16.912], [2.937, 5.952, -16.818], [5.807, 5.953, -16.817], [7.291, 10.406, -15.66], [1.461, 1.484, -15.68], [4.36, 10.365, -15.654], [4.401, 1.505, -15.581], [1.468, 4.44, -15.383], [7.276, 7.453, -15.379], [4.392, 7.499, -15.267], [4.356, 4.397, -15.319], [5.87, -0.012, -14.326], [2.914, -0.01, -14.297], [5.89, 9.108, -14.238], [2.84, 2.793, -14.252], [5.832, 5.863, -14.097], [2.906, 6.025, -14.1], [2.852, 9.066, -14.079], [5.898, 2.828, -14.087], [4.371, 10.962, -12.332], [5.874, 9.656, -12.169], [4.327, 0.96, -12.364], [2.834, 2.281, -12.2], [2.953, 9.666, -12.161], [5.755, 2.24, -12.166], [2.884, 5.894, -12.157], [5.824, 5.992, -12.155], [3.034, 4.089, -11.818], [5.638, 7.816, -11.861], [4.334, 0.002, -10.745], [4.372, 11.919, -10.718], [1.242, 1.928, -10.755], [7.432, 9.979, -10.777], [5.833, 4.94, -10.637], [2.849, 6.969, -10.645], [7.115, 7.989, -10.593], [1.564, 3.909, -10.573], [4.261, 4.044, -10.452], [4.432, 7.846, -10.472], [2.766, 2.066, -9.14], [5.918, 9.839, -9.144], [4.331, 1.046, -9.207], [4.35, 10.853, -9.197], [5.946, 1.932, -9.163], [2.732, 9.976, -9.176], [5.868, 5.937, -9.083], [2.819, 5.967, -9.088], [2.992, 4.033, -8.983], [5.698, 7.871, -9.002], [4.302, 0.058, -7.643], [4.382, 11.844, -7.636], [7.117, 8.038, -7.582], [1.572, 3.866, -7.575], [5.812, 4.882, -7.581], [2.878, 7.023, -7.586], [4.214, 3.99, -7.526], [1.348, 1.857, -7.634], [7.337, 10.044, -7.641], [4.477, 7.914, -7.536], [4.338, 10.835, -6.096], [4.35, 1.064, -6.099], [2.976, 4.045, -6.043], [5.713, 7.859, -6.049], [2.719, 9.97, -6.096], [5.968, 1.932, -6.093], [5.924, 9.85, -6.077], [2.765, 2.051, -6.076], [2.835, 5.986, -6.07], [5.856, 5.919, -6.067], [5.802, 4.873, -4.557], [2.89, 7.029, -4.557], [7.328, 10.013, -4.557], [1.364, 1.888, -4.557], [4.192, 3.996, -4.557], [4.5, 7.906, -4.557], [1.58, 3.888, -4.557], [7.111, 8.013, -4.557], [4.309, 0.045, -4.557], [4.382, 11.857, -4.557], [4.339, 10.824, -3.038], [4.352, 1.078, -3.038], [2.982, 4.062, -3.038], [5.709, 7.839, -3.038], [2.729, 9.947, -3.038], [5.962, 1.955, -3.038], [5.926, 9.839, -3.038], [2.766, 2.062, -3.038], [2.847, 5.996, -3.038], [5.844, 5.906, -3.038], [5.802, 4.873, -1.519], [2.89, 7.029, -1.519], [7.328, 10.013, -1.519], [1.364, 1.888, -1.519], [4.192, 3.996, -1.519], [4.5, 7.906, -1.519], [1.58, 3.888, -1.519], [7.111, 8.013, -1.519], [4.309, 0.045, -1.519], [4.382, 11.857, -1.519], [4.339, 10.824, 0.0], [4.352, 1.078, 0.0], [2.982, 4.062, 0.0], [5.709, 7.839, 0.0], [2.729, 9.947, 0.0], [5.962, 1.955, 0.0], [5.926, 9.839, 0.0], [2.766, 2.062, 0.0], [2.847, 5.996, 0.0], [5.844, 5.906, 0.0], [5.802, 4.873, 1.519], [2.89, 7.029, 1.519], [7.328, 10.013, 1.519], [1.364, 1.888, 1.519], [4.192, 3.996, 1.519], [4.5, 7.906, 1.519], [1.58, 3.888, 1.519], [7.111, 8.013, 1.519], [4.309, 0.045, 1.519], [4.382, 11.857, 1.519], [4.339, 10.824, 3.038], [4.352, 1.078, 3.038], [2.982, 4.062, 3.038], [5.709, 7.839, 3.038], [2.729, 9.947, 3.038], [5.962, 1.955, 3.038], [5.926, 9.839, 3.038], [2.766, 2.062, 3.038], [2.847, 5.996, 3.038], [5.844, 5.906, 3.038], [5.802, 4.873, 4.557], [2.89, 7.029, 4.557], [7.328, 10.013, 4.557], [1.364, 1.888, 4.557], [4.192, 3.996, 4.557], [4.5, 7.906, 4.557], [1.58, 3.888, 4.557], [7.111, 8.013, 4.557], [4.309, 0.045, 4.557], [4.382, 11.857, 4.557], [4.341, 10.838, 6.1], [4.354, 1.066, 6.097], [2.979, 4.042, 6.05], [5.715, 7.856, 6.044], [2.723, 9.97, 6.093], [5.973, 1.931, 6.097], [5.926, 9.851, 6.076], [2.768, 2.051, 6.077], [2.835, 5.982, 6.067], [5.855, 5.915, 6.071], [7.342, 10.043, 7.634], [4.477, 7.91, 7.526], [1.354, 1.859, 7.643], [4.212, 3.988, 7.54], [5.812, 4.879, 7.588], [2.879, 7.017, 7.582], [1.574, 3.865, 7.584], [7.118, 8.033, 7.575], [4.389, 11.845, 7.644], [4.31, 0.057, 7.638], [5.698, 7.868, 8.983], [2.991, 4.029, 9.008], [5.87, 5.934, 9.093], [2.822, 5.963, 9.084], [2.745, 9.969, 9.162], [5.96, 1.924, 9.18], [4.342, 1.048, 9.2], [4.359, 10.856, 9.208], [5.925, 9.836, 9.143], [2.774, 2.06, 9.145], [4.427, 7.858, 10.452], [4.256, 4.058, 10.48], [7.127, 7.992, 10.574], [1.578, 3.914, 10.601], [5.842, 4.93, 10.65], [2.857, 6.958, 10.639], [7.451, 9.972, 10.754], [1.261, 1.923, 10.782], [7.198, 11.881, 10.72], [4.35, 11.897, 10.747], [5.657, 7.81, 11.814], [3.056, 4.082, 11.876], [5.799, 6.009, 12.163], [5.735, 2.24, 12.163], [2.858, 5.911, 12.16], [2.93, 9.665, 12.173], [2.816, 2.234, 12.167], [4.324, 0.936, 12.335], [4.363, 10.94, 12.367], [5.848, 9.61, 12.214], [5.822, 2.834, 14.083], [2.775, 9.075, 14.095], [5.765, 5.88, 14.107], [2.839, 6.043, 14.1], [2.779, 2.79, 14.241], [5.747, 11.91, 14.304], [5.828, 9.107, 14.262], [8.599, 11.91, 14.33], [4.278, 4.4, 15.263], [4.313, 7.502, 15.333], [1.394, 4.449, 15.385], [7.203, 7.463, 15.39], [4.304, 1.535, 15.66], [4.264, 10.395, 15.592], [1.376, 1.494, 15.666], [7.206, 10.416, 15.689], [2.862, 5.945, 16.824], [5.733, 5.947, 16.826], [5.75, 3.037, 16.914], [2.85, 8.888, 16.922], [2.837, 3.026, 16.941], [2.851, 0.01, 16.994], [5.734, 8.901, 16.95], [5.754, 0.014, 17.01], [4.287, 10.405, 18.347], [7.192, 10.413, 18.37], [4.298, 1.535, 18.376], [4.299, 4.496, 18.264], [4.294, 7.404, 18.268], [1.398, 1.525, 18.375], [1.39, 4.495, 18.264], [7.2, 7.398, 18.269], [2.841, 8.909, 19.698], [5.74, 8.909, 19.703], [5.735, 11.914, 19.738], [2.844, 3.019, 19.718], [2.844, 5.94, 19.681], [8.641, 11.915, 19.74], [5.754, 3.017, 19.713], [5.746, 5.942, 19.683], [4.287, 10.421, 21.086], [7.191, 10.421, 21.086], [4.301, 1.516, 21.103], [4.298, 4.468, 21.099], [4.293, 7.42, 21.058], [1.398, 1.52, 21.113], [1.393, 4.471, 21.072], [7.198, 7.424, 21.068], [2.839, 8.929, 22.433], [5.741, 8.928, 22.431], [5.734, 11.933, 22.473], [2.847, 2.999, 22.49], [2.847, 5.921, 22.453], [8.643, 11.933, 22.468], [5.753, 2.998, 22.488], [5.745, 5.923, 22.458], [4.287, 10.438, 23.825], [7.19, 10.43, 23.801], [4.299, 1.541, 23.902], [4.302, 4.445, 23.906], [4.293, 7.416, 23.794], [1.398, 1.534, 23.903], [1.393, 4.444, 23.906], [7.201, 7.406, 23.793]]}}], "notes_on_the_results": {"notes": ["the search could add or remove atoms at the chemical potentials given, as if from a reservoir, and the interface energy includes what that gained; had the two crystals been their only source, with pure elements left over, the same cells would give 1.62 J/m², or less if those elements reacted in turn", "the valence edge is the highest level on the k-mesh, without spin–orbit coupling, so the gap and the hole barrier may be a little over this method's converged values", "the learned potential has no spin; in r²SCAN the moments were started parallel, and some may have turned over; no other start was tried, though another order may lie lower, and the real crystal may be antiferromagnetic or nonmagnetic"]}, "run_times": ["structure search with the learned potential PET-MAD, 3 runs (215 to 258 atoms): 807 to 1,058 s each on 16 vCPUs (Intel Xeon).", "r²SCAN single point, with no result: 17,695 s on 60 vCPUs (Intel Xeon).", "r²SCAN relaxation (258 atoms): 1,218 s on 60 vCPUs (Intel Xeon).", "r²SCAN single point (258 atoms): 1,312 s on 60 vCPUs (Intel Xeon).", "r²SCAN relaxation of the bulk contact, strained and unstrained, in the DFT code (2 atoms): 75 s on 4 vCPUs (AMD EPYC)."]}